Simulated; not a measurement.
{"formula": "Ti7WN8", "space_group": "Fm-3m", "property": "pair of antisites", "of": {"defect": "Ti and W on each other's sites", "charge": 0}, "method": {"name": "r²SCAN supercell, relaxed in a fixed cell", "program": "dft", "known_error": "It wasn't checked against measurement; in seven tests a larger cell changed it by up to 0.34 eV, and may change it by more where the two atoms aren't neighbours or leave their sites."}, "notes": ["An element's sites are numbered in the order in which the structure lists them.", "The values leave out spin–orbit coupling."], "values": {"energy_to_exchange_two_nearby_atoms_eV": null}, "structure": {"cell": {"a": 8.484}, "sites": [["Ti", "4a", 0, 0, 0], ["Ti", "24d", 0, 0.25, 0.25], ["W", "4b", 0.5, 0.5, 0.5], ["N", "8c", 0.25, 0.25, 0.25], ["N", "24e", 0.247, 0, 0]], "relaxed_in": "r²SCAN", "starting_structure": "an ordered model of a disordered alloy, made by putting other elements into a structure from the Materials Project or the Crystallography Open Database and relaxing it with the learned potential PET-OMat"}, "ground_state": {"method": "r²SCAN", "program": "dft", "energy_above_hull_meV_per_atom": 53, "magnetic_order": "none"}, "notes_on_the_results": {"notes": ["Its energy isn't settled. The crystal itself has a lower form, into which the defect lets it relax. With both atoms back on their own sites, the supercell of 96 atoms relaxes to 3 meV per atom under the crystal, or 0.29 eV in all. There W has moved furthest, by 0.12 Å, and to within 0.1 Å the space group is C2/m. In a metal, so small a gain may come from the sampling of k-points. In a supercell of 96 atoms that repeats every 10.4 Å, the calculation gave 0.04 eV for the exchange of Ti2–W (3.00 Å). The swap is set against the supercell relaxed without it, which lies 0.29 eV under the undistorted crystal. A lone swap's energy in this crystal may be very different, so nothing here counts as a value. A learned potential (PET-OMat) gave DFT its first guess."]}, "run_times": {"this_property": ["The learned potential PET-OMat, relaxations of a supercell with an antisite pair (96 atoms, 2 defect positions): 51 s on 16 vCPUs (AMD EPYC).", "r²SCAN relaxation in a fixed cell, 3 runs (96 atoms, 3×3×3 k-mesh): from 2.2 min (6 steps) to 3.4 min (8 steps) on 16 vCPUs (AMD EPYC), summing to 8.5 min.", "r²SCAN single point, 6 runs (96 atoms): from 2.5 min (3×3×3 k-mesh, spin-polarised) to 6.0 min (180 k-points) on 16 vCPUs (AMD EPYC), summing to 24 min.", "r²SCAN single point, 2 runs (16 atoms): 10 s (162 k-points) and 66 s (1,080 k-points) on 4 vCPUs (AMD EPYC).", "Together these used 8.9 vCPU-hours.", "Its runs, timed or not, include those on the perfect crystal."]}}